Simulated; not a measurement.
{"formula": "Y3AgZn", "space_group": "Cmcm", "property": "Bader charges", "method": {"name": "r²SCAN, with Bader's analysis of an all-electron density by linearised augmented plane waves (LAPW), on the structure that was relaxed by PAW", "program": "The DFT code, after a first analysis in the DFT code", "known_error": "LAPW is used since a first analysis by PAW showed a very flat density between the atoms. There a small change of the density can create, remove or multiply the electrons outside the atoms, and the DFT code warns that even a small error or strain can change an atom's charge by over 1 e. We give no figure for LAPW's own error, and these values are for one functional, one volume and one k-mesh, and for its default basis. A larger basis can still change or remove a faint maximum."}, "notes": ["Sites are numbered by element in the order of the structure's list, and are given only where an element's atoms differ by 0.05 e or more.", "A Bader charge is not an oxidation state: in a salt it's usually smaller, and in an alloy it also counts how the atoms share the space.", "Our own script averages the atoms' charges, and gives any maximum of the density on a bond between two like atoms of a non-metal or metalloid to those atoms.", "Electrons between the atoms, as in an electride, count as an atom's unless the density has a maximum there.", "The remaining notes are on the crystal's structure and ground state.", "r²SCAN can give a metal moments that are too large, or that the real one lacks, and can choose the wrong order."], "values": {"mean_charges_e": {"Y": 1.19, "Ag": -1.8, "Zn": -1.59}, "charges_of_unlike_sites_e": {"Y1": 0.99, "Y2": 1.56, "Y3": 1.01}, "mean_basin_volumes_Å3": {"Y": 21.2, "Ag": 32.2, "Zn": 29.6}, "electrons_outside_the_atoms_per_formula_unit": 0.17}, "structure": {"cell": {"a": 5.135, "b": 19.48, "c": 5.082}, "sites": [["Y", "4c", 0, 0.0661, 0.25], ["Y", "4c", 0, 0.2492, 0.25], ["Y", "4c", 0, 0.4322, 0.25], ["Ag", "4c", 0, 0.6585, 0.25], ["Zn", "4c", 0, 0.8439, 0.25]], "relaxed_in": "r²SCAN", "starting_structure": "a calculated one from the Alexandria database"}, "ground_state": {"method": "r²SCAN", "program": "dft", "energy_above_hull_meV_per_atom": 26, "magnetic_order": "antiferromagnetic"}, "notes_on_the_results": {"notes": ["The density has maxima away from the nuclei, whose 0.17 electrons per formula unit belong to no atom.", "Those maxima are faint: on the way to a nearby nucleus the density falls by at most 0.27%. The charges of a formula unit's atoms add up to the electrons outside the atoms, and so depend on them too.", "No other run in this record confirms LAPW's figures.", "The LAPW run was spin-polarised, and its cell of 20 atoms ended with an absolute magnetisation of 4.92 μB, for the first analysis's 4.91."]}, "run_times": {"this_property": ["r²SCAN single point with Bader charges, 2 runs (20 atoms, 192 k-points, spin-polarised): 3.4 to 5.0 min each on 16 vCPUs (AMD EPYC).", "r²SCAN all-electron LAPW single point with Bader charges (20 atoms, 192 k-points, spin-polarised): 17 min on 16 vCPUs (Intel Xeon).", "Together these used 6.7 vCPU-hours."]}}